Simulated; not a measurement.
{"formula": "Hf5Ga2Sb", "space_group": "I4/mcm", "property": "Mössbauer parameters", "of": {"nucleus": "121Sb"}, "method": {"name": "r²SCAN", "program": "dft", "known_error": "In our tests its isomer shifts missed 16 measured ones by 0.5 mm/s on average, and its quadrupole couplings missed 83 measured ones of various elements, three of them Sb's, by 10% in the median."}, "notes": ["The parameters are for atoms at rest. Velocities are for the γ ray of 37.13 keV. The coupling is eQVzz, for the ground level's tabulated quadrupole moment Q of −543 mb (Stone, IAEA, INDC(NDS)-0833, 2021).", "The isomer shift is against InSb, from the density at the nucleus by a straight line that is fitted to the measured shifts of 16 sites. In our tests that line put InSb itself at +0.47 mm/s, and not at zero. How well it ranks similar crystals hasn't been tested.", "Spin–orbit coupling is left out, which can move the gradients at and beside Hf and Sb. In our tests it moved some heavy elements' by next to nothing, and Bi's in Bi₂Se₃ by over half."], "structure": {"cell": {"a": 7.16, "c": 12.46}, "sites": [["Hf", "4c", 0, 0, 0], ["Hf", "16l", 0.1576, 0.6576, 0.1497], ["Ga", "8h", 0.3626, 0.8626, 0], ["Sb", "4a", 0, 0, 0.25]], "relaxed_in": "r²SCAN", "starting_structure": "a calculated one from the Alexandria database"}, "values": {"sites": {"Sb": {"isomer_shift_mm_per_s": 2.63, "quadrupole_coupling_mm_per_s": -1.49, "Vzz_1e21_V_per_m2": 3.4, "asymmetry": 0, "Vzz_axis": "along c (towards a neighbouring Hf)"}}}, "ground_state": {"method": "r²SCAN", "program": "dft", "energy_above_hull_meV_per_atom": 36, "magnetic_order": "none"}, "notes_on_the_results": {"notes": ["By Löwdin's projections, Sb's valence shell holds 1.38 s and 3.62 p electrons, of which the p orbital along the axis of Vzz holds 1.20 electrons, and the two across it 1.21 each on average. These counts move charge from anions to cations, so they compare only between sites with like neighbours, and to about 0.03 electron. In our tests an imbalance of under 0.2 electron followed the gradient poorly. In a few test crystals an s electron was worth about −19 mm/s of shift, and a p electron +1."]}, "run_times": {"this_property": ["r²SCAN single point with electric field gradients (16 atoms, 600 k-points): 44 s on 16 vCPUs (Intel Xeon).", "r²SCAN single point with electric field gradients (16 atoms, 288 k-points): 84 s on 4 vCPUs (Intel Xeon).", "r²SCAN single point (16 atoms, 288 k-points): 1.7 min on 4 vCPUs (Intel Xeon).", "Together these used 24 vCPU-minutes."]}}